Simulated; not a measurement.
{"formula": "Ca5Ir", "space_group": "Pnma", "property": "vacancy", "of": {"defect": "Ca vacancy", "site": ["Ca", "8d", 0.1943, 0.5667, 0.8586], "charge": 0}, "method": {"name": "r²SCAN supercell, relaxed in a fixed cell", "program": "dft", "known_error": "In 25 pure metals the vacancy's energy was 0.3 eV from the measured one on average and up to 1.1 eV off; no alloy or metallic compound was checked, and of magnetic compounds only two oxides, whose O vacancies were 0.3 and 0.9 eV too high."}, "notes": ["It is in a supercell of 48 atoms that repeats every 10.2 Å.", "In the compound the chemical potential of Ca is at most its element's, and wherever it is lower, the vacancy costs less by as much.", "An element's sites are numbered in the order in which the structure lists them.", "The values leave out spin–orbit coupling."], "structure": {"cell": {"a": 7.621, "b": 15.756, "c": 6.798}, "sites": [["Ca", "4c", 0.091, 0.25, 0.1561], ["Ca", "8d", 0.034, 0.6463, 0.3215], ["Ca", "8d", 0.1943, 0.5667, 0.8586], ["Ir", "4c", 0.2602, 0.25, 0.5341]], "relaxed_in": "r²SCAN", "starting_structure": "a calculated one from the Materials Project"}, "values": {"formation_energy_with_its_atom_put_in_its_element_eV": 1.08, "the_same_with_no_atom_moved_eV": 1.44, "element_as": "fcc Ca (space group Fm-3m)", "change_of_net_moment_muB": 0.1}, "ground_state": {"method": "r²SCAN", "program": "dft", "energy_above_hull_meV_per_atom": 0, "magnetic_order": "none"}, "notes_on_the_results": {"notes": ["Of the sites that DFT relaxed, the cheapest is Ca3.", "Relaxing moves the nearest atoms: 1 Ir by 0.36 Å outwards; 4 Ca by 0.19 Å inwards on average.", "A learned potential (PET-OMat) gave DFT its first guesses, and found no other low minimum by pushing the atoms around this vacancy. From the undistorted crystal, DFT reached the same energy. Also relaxed: Ca2, 0.36 eV higher (its largest move is Ca's 1.66 Å); Ca1, 0.89 eV higher (its largest move is Ca's 0.50 Å). That comparison is only on the relaxation's coarser k-points."]}, "run_times": {"this_property": ["The learned potential PET-OMat, relaxations of a supercell with a vacancy (47 atoms, 3 defect positions): 53 s on 16 vCPUs (AMD EPYC).", "r²SCAN relaxation in a fixed cell, 9 runs (16 k-points): from 40 s (47 atoms, 4 steps) to 20 min (47 atoms, spin-polarised, 2 steps) on 16 vCPUs, summing to 38 min.", "r²SCAN single point, 17 runs: from 20 s (47 atoms, 16 k-points) to 49 min (47 atoms, 96 k-points, spin-polarised) on 16 vCPUs, summing to 2.6 h.", "r²SCAN single point (24 atoms, 32 k-points): 66 s on 4 vCPUs (Intel Xeon).", "Together these used 53 vCPU-hours.", "Its runs, timed or not, include those on the perfect crystal, but not any shared ones behind its element's energy."]}}